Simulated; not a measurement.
{"formula": "MgMnAu6", "space_group": "C2/m", "property": "altermagnetism and spin splitting", "method": {"name": "r²SCAN", "program": "dft", "known_error": "Its classing of a given order agreed with a second analysis for all 137 antiferromagnets in our tests, so it is as sure as the calculated order and structure."}, "notes": ["The values leave out spin–orbit coupling.", "The remaining notes are on the crystal's structure and ground state.", "r²SCAN can give a metal moments that are too large, or that the real one lacks, and can choose the wrong order."], "structure": {"cell": {"a": 9.204, "b": 4.069, "c": 8.168, "beta": 116.36}, "sites": [["Mg", "2a", 0, 0, 0], ["Mn", "2c", 0, 0, 0.5], ["Au", "4i", 0.2501, 0, 0.8734], ["Au", "4i", 0.2509, 0, 0.377], ["Au", "4i", 0.4985, 0, 0.2503]], "relaxed_in": "r²SCAN", "starting_structure": "a calculated one from the Alexandria database"}, "values": {"is_altermagnet": false, "largest_spin_moment_within_a_sphere_μB": 4.34}, "ground_state": {"method": "r²SCAN", "program": "dft", "energy_above_hull_meV_per_atom": 12, "magnetic_order": "antiferromagnetic"}, "notes_on_the_results": {"notes": ["In the calculated order, spins are parallel out to 5.03 Å, and opposed in half of the Mn–Mn pairs at 7.65 Å and in none at 8.14 Å. The real crystal's pattern can be another.", "It isn't an altermagnet, since a translation takes one spin's atoms to the other's, which makes the two spins' bands the same at every k-point. None of the orders that were searched is one."]}}